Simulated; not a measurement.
{"formula": "ZnCoGeO4", "space_group": "P4_122", "property": "altermagnetism and spin splitting", "method": {"name": "r²SCAN+U (U = 2.3 eV on Co)", "program": "dft", "known_error": "Its classing of a given order agreed with a second analysis for all 137 antiferromagnets in our tests, so it is as sure as the calculated order and structure."}, "notes": ["These values belong to the calculated collinear order, which may well not be the real one, and another order would have others.", "The remaining notes are on the crystal's structure and ground state.", "In our tests on oxides, the gap in r²SCAN with a U missed measured ones by 0.5 eV on average, and was about as often too wide as too narrow.", "r²SCAN+U can choose the wrong magnetic order, or give one to a crystal that really has none."], "structure": {"cell": {"a": 5.949, "c": 8.215}, "sites": [["Zn", "4c", 0.2511, 0.2511, 0.375], ["Co", "4a", 0, 0.2462, 0], ["Ge", "4b", 0.5, 0.2477, 0], ["O", "8d", 0.0321, 0.2724, 0.7473], ["O", "8d", 0.2709, 0.4794, 0.982]], "relaxed_in": "r²SCAN+U (U = 2.3 eV on Co)", "starting_structure": "a calculated one from the Open Quantum Materials Database"}, "values": {"is_altermagnet": false, "largest_spin_moment_within_a_sphere_μB": 2.59, "best_other_order_less_best_altermagnet_meV_per_magnetic_atom": -2.8}, "ground_state": {"method": "r²SCAN+U", "program": "dft", "energy_above_hull_meV_per_atom": 0, "magnetic_order": "antiferromagnetic"}, "notes_on_the_results": {"notes": ["In the calculated order, spins are opposed in all of the Co–Co pairs at 2.92 Å. The real crystal's pattern can be another.", "It isn't an altermagnet, since a translation takes one spin's atoms to the other's, which makes the two spins' bands the same at every k-point. Of the orders that were searched, the best altermagnet lies 2.8 meV per Co higher. That compares the best order of each sort on the structure and k-points of the search's rougher runs, and so leaves out what each gains by relaxing."]}}